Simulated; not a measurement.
{"material": "amorphous Sc₀.₈Nb₀.₂O₁.₇ on GaN", "family": "amorphous insulators on GaN and silicon carbide", "design": {"channel": "GaN", "host": "Sc", "guest": "Nb", "share": 0.2, "nitrogen": 0}, "what": "one periodic stack of amorphous Sc₀.₈Nb₀.₂O₁.₇ and GaN(0001), with two interfaces", "formula": "Ga120Nb8Sc32H18N120O77", "method": "Quenched from the melt with the learned potential PET-MAD, and partly relaxed in r²SCAN with the channel's inner planes held. The barriers use this stack's line-up, HSE06 edges for the channel, and dielectric-dependent PBE0 edges for the vibrating glass. The channel is two mirrored halves, whose backs are capped with hydrogen and face each other across a gap.", "check_against_measurements": {"summary": "Barriers for holes were compared with 18 photoemission values from three groups, mostly of simple oxides on GaN. A change of insulator within one group's values was 0.63 eV off, against 1.03 eV for predicting no change, but among the metal oxides alone it was hardly better than predicting no change. Barriers for electrons failed the same check (1.6 eV off, no better than no change), and oxynitrides, the interface's own dipole and the other properties are unchecked.", "properties": {"barrier for holes": {"bar": "missed, with an error in a change of 0.63 eV, where 0.5 was allowed and predicting no change gives 1.03", "least_change_taken_as_resolved": "0.65 eV"}}, "failed": {"barrier for electrons": "an error in a change of 1.63 eV, against a bar of 0.50 and 1.60 for predicting no change"}}, "known_limit": "Against 12 measured cases on GaN and SiC, ten of this method's conduction edges were within about 0.8 eV, as often high as low. MgO's was about 3 eV too low, and that of an oxide of Al and Ti 1.5 eV too high. So a change in the barrier for electrons between insulators was no better than predicting none.", "caveats": ["By our own rule, a cell is partly crystallised if its cations' strongest Bragg peak is over half a perfect crystal's. Glassy ones have 0.15 to 0.4 of it, and some lie between.", "The hybrid's gaps of these glasses can miss those of real films by about 2 eV either way. Silica's is 9.9 eV against a measured 8.9 (Afanas'ev and Stesmans, 2000), and MgO's barriers on GaN are 2.3 eV for holes and 0.1 for electrons, against a measured 1.2 and 2.8 (Supardan and colleagues, 2019)."], "quench_ps": 13.8, "partly_crystallised": false, "strongest_bragg_peak_of_the_cations": 0.378, "barriers_ev": {"electrons": 1.636, "holes": 0.782}, "r2scan_gap_at_one_k_point_ev": 2.421, "largest_force_left_ev_angstrom": 0.042, "structure_from_learned_potential": {"lattice_angstrom": [[9.567, 5.524, 0.0], [-9.567, 5.524, 0.0], [0.0, 0.0, 46.965]], "sites_fractional": [["Ga", 0.9999, 0.5013, 0.5956], ["Ga", 0.1655, 0.8366, 0.5975], ["Ga", 0.9989, 0.0003, 0.5966], ["Ga", 0.1649, 0.3327, 0.5973], ["Ga", 0.3318, 0.667, 0.5969], ["Ga", 0.3314, 0.1673, 0.5972], ["Ga", 0.4977, 0.5012, 0.5975], ["Ga", 0.6658, 0.8339, 0.5978], ["Ga", 0.4981, 0.0006, 0.598], ["Ga", 0.6661, 0.3348, 0.5959], ["Ga", 0.8307, 0.6681, 0.598], ["Ga", 0.8318, 0.1644, 0.5973], ["N", 0.1669, 0.6699, 0.5837], ["N", 0.3323, 0.0017, 0.5838], ["N", 0.1657, 0.1672, 0.5836], ["N", 0.3305, 0.5, 0.5837], ["N", 0.4983, 0.8335, 0.5839], ["N", 0.4981, 0.3342, 0.5838], ["N", 0.6629, 0.6667, 0.5839], ["N", 0.8322, 0.9995, 0.5835], ["N", 0.6654, 0.1659, 0.5838], ["N", 0.833, 0.5026, 0.5833], ["N", 0.9994, 0.8346, 0.5834], ["N", 0.9988, 0.3321, 0.5836], ["Ga", 0.1671, 0.6676, 0.542], ["Ga", 0.3333, 0.0001, 0.5423], ["Ga", 0.1666, 0.1666, 0.5421], ["Ga", 0.3331, 0.5, 0.5422], ["Ga", 0.5001, 0.8335, 0.5424], ["Ga", 0.4995, 0.3334, 0.5421], ["Ga", 0.6663, 0.6668, 0.5424], ["Ga", 0.8331, 0.9998, 0.5421], ["Ga", 0.6664, 0.1661, 0.5422], ["Ga", 0.8333, 0.5009, 0.5419], ["Ga", 0.0, 0.8334, 0.5422], ["Ga", 0.9999, 0.3327, 0.542], ["N", 0.0, 0.5, 0.5285], ["N", 0.1667, 0.8333, 0.5285], ["N", 0.0, 0.0, 0.5285], ["N", 0.1667, 0.3333, 0.5285], ["N", 0.3333, 0.6667, 0.5285], ["N", 0.3333, 0.1667, 0.5285], ["N", 0.5, 0.5, 0.5285], ["N", 0.6667, 0.8333, 0.5285], ["N", 0.5, 0.0, 0.5285], ["N", 0.6667, 0.3333, 0.5285], ["N", 0.8333, 0.6667, 0.5285], ["N", 0.8333, 0.1667, 0.5285], ["Ga", 0.0, 0.5, 0.4868], ["Ga", 0.1667, 0.8333, 0.4868], ["Ga", 0.0, 0.0, 0.4868], ["Ga", 0.1667, 0.3333, 0.4868], ["Ga", 0.3333, 0.6667, 0.4868], ["Ga", 0.3333, 0.1667, 0.4868], ["Ga", 0.5, 0.5, 0.4868], ["Ga", 0.6667, 0.8333, 0.4868], ["Ga", 0.5, 0.0, 0.4868], ["Ga", 0.6667, 0.3333, 0.4868], ["Ga", 0.8333, 0.6667, 0.4868], ["Ga", 0.8333, 0.1667, 0.4868], ["N", 0.1667, 0.6667, 0.4732], ["N", 0.3333, 1.0, 0.4732], ["N", 0.1667, 0.1667, 0.4732], ["N", 0.3333, 0.5, 0.4732], ["N", 0.5, 0.8333, 0.4732], ["N", 0.5, 0.3333, 0.4732], ["N", 0.6667, 0.6667, 0.4732], ["N", 0.8333, 1.0, 0.4732], ["N", 0.6667, 0.1667, 0.4732], ["N", 0.8333, 0.5, 0.4732], ["N", 0.0, 0.8333, 0.4732], ["N", 1.0, 0.3333, 0.4732], ["Ga", 0.1667, 0.6667, 0.4315], ["Ga", 0.3333, 1.0, 0.4315], ["Ga", 0.1667, 0.1667, 0.4315], ["Ga", 0.3333, 0.5, 0.4315], ["Ga", 0.5, 0.8333, 0.4315], ["Ga", 0.5, 0.3333, 0.4315], ["Ga", 0.6667, 0.6667, 0.4315], ["Ga", 0.8333, 1.0, 0.4315], ["Ga", 0.6667, 0.1667, 0.4315], ["Ga", 0.8333, 0.5, 0.4315], ["Ga", 0.0, 0.8333, 0.4315], ["Ga", 1.0, 0.3333, 0.4315], ["N", 0.0, 0.5, 0.4179], ["N", 0.1667, 0.8333, 0.4179], ["N", 0.0, 0.0, 0.4179], ["N", 0.1667, 0.3333, 0.4179], ["N", 0.3333, 0.6667, 0.4179], ["N", 0.3333, 0.1667, 0.4179], ["N", 0.5, 0.5, 0.4179], ["N", 0.6667, 0.8333, 0.4179], ["N", 0.5, 0.0, 0.4179], ["N", 0.6667, 0.3333, 0.4179], ["N", 0.8333, 0.6667, 0.4179], ["N", 0.8333, 0.1667, 0.4179], ["Ga", 0.0, 0.5, 0.3762], ["Ga", 0.1667, 0.8333, 0.3762], ["Ga", 0.0, 0.0, 0.3762], ["Ga", 0.1667, 0.3333, 0.3762], ["Ga", 0.3333, 0.6667, 0.3762], ["Ga", 0.3333, 0.1667, 0.3762], ["Ga", 0.5, 0.5, 0.3762], ["Ga", 0.6667, 0.8333, 0.3762], ["Ga", 0.5, 0.0, 0.3762], ["Ga", 0.6667, 0.3333, 0.3762], ["Ga", 0.8333, 0.6667, 0.3762], ["Ga", 0.8333, 0.1667, 0.3762], ["N", 0.1667, 0.6667, 0.3626], ["N", 0.3333, 1.0, 0.3626], ["N", 0.1667, 0.1667, 0.3626], ["N", 0.3333, 0.5, 0.3626], ["N", 0.5, 0.8333, 0.3626], ["N", 0.5, 0.3333, 0.3626], ["N", 0.6667, 0.6667, 0.3626], ["N", 0.8333, 1.0, 0.3626], ["N", 0.6667, 0.1667, 0.3626], ["N", 0.8333, 0.5, 0.3626], ["N", 0.0, 0.8333, 0.3626], ["N", 1.0, 0.3333, 0.3626], ["H", 0.3333, 1.0, 0.3409], ["H", 0.1667, 0.1667, 0.3409], ["H", 0.3333, 0.5, 0.3409], ["H", 0.5, 0.8333, 0.3409], ["H", 0.6667, 0.6667, 0.3409], ["H", 0.6667, 0.1667, 0.3409], ["H", 0.8333, 0.5, 0.3409], ["H", 0.0, 0.8333, 0.3409], ["H", 1.0, 0.3333, 0.3409], ["Ga", 0.0052, 0.5041, 0.0004], ["Ga", 0.1716, 0.8403, 0.9953], ["Ga", 0.0087, 0.0081, 0.9978], ["Ga", 0.1739, 0.3353, 0.0034], ["Ga", 0.3389, 0.667, 0.0038], ["Ga", 0.3388, 0.1688, 0.9998], ["Ga", 0.506, 0.5049, 0.0], ["Ga", 0.6669, 0.8322, 0.9974], ["Ga", 0.498, 0.9951, 0.996], ["Ga", 0.6771, 0.3406, 0.0006], ["Ga", 0.8396, 0.6731, 0.9997], ["Ga", 0.8362, 0.168, 0.0066], ["N", 0.1704, 0.6735, 0.0128], ["N", 0.3378, 0.0012, 0.0121], ["N", 0.1724, 0.1668, 0.0144], ["N", 0.3402, 0.5002, 0.0161], ["N", 0.5068, 0.8389, 0.0136], ["N", 0.5061, 0.3351, 0.0134], ["N", 0.6733, 0.6724, 0.0136], ["N", 0.8365, 1.0, 0.012], ["N", 0.6658, 0.1648, 0.012], ["N", 0.8411, 0.5069, 0.0142], ["N", 0.0067, 0.8403, 0.0123], ["N", 0.0026, 0.3358, 0.0146], ["Ga", 0.1669, 0.6689, 0.0548], ["Ga", 0.3335, 0.9993, 0.0541], ["Ga", 0.1674, 0.1655, 0.0556], ["Ga", 0.3351, 0.5001, 0.0566], ["Ga", 0.5021, 0.8354, 0.055], ["Ga", 0.5001, 0.3336, 0.055], ["Ga", 0.6676, 0.6674, 0.0549], ["Ga", 0.8337, 0.9974, 0.0552], ["Ga", 0.6639, 0.1657, 0.0553], ["Ga", 0.8344, 0.5015, 0.0555], ["Ga", 0.0019, 0.8344, 0.0542], ["Ga", 0.0014, 0.3353, 0.0565], ["N", 0.0, 0.5, 0.0689], ["N", 0.1667, 0.8333, 0.0689], ["N", 0.0, 0.0, 0.0689], ["N", 0.1667, 0.3333, 0.0689], ["N", 0.3333, 0.6667, 0.0689], ["N", 0.3333, 0.1667, 0.0689], ["N", 0.5, 0.5, 0.0689], ["N", 0.6667, 0.8333, 0.0689], ["N", 0.5, 0.0, 0.0689], ["N", 0.6667, 0.3333, 0.0689], ["N", 0.8333, 0.6667, 0.0689], ["N", 0.8333, 0.1667, 0.0689], ["Ga", 0.0, 0.5, 0.1106], ["Ga", 0.1667, 0.8333, 0.1106], ["Ga", 0.0, 0.0, 0.1106], ["Ga", 0.1667, 0.3333, 0.1106], ["Ga", 0.3333, 0.6667, 0.1106], ["Ga", 0.3333, 0.1667, 0.1106], ["Ga", 0.5, 0.5, 0.1106], ["Ga", 0.6667, 0.8333, 0.1106], ["Ga", 0.5, 0.0, 0.1106], ["Ga", 0.6667, 0.3333, 0.1106], ["Ga", 0.8333, 0.6667, 0.1106], ["Ga", 0.8333, 0.1667, 0.1106], ["N", 0.1667, 0.6667, 0.1242], ["N", 0.3333, 1.0, 0.1242], ["N", 0.1667, 0.1667, 0.1242], ["N", 0.3333, 0.5, 0.1242], ["N", 0.5, 0.8333, 0.1242], ["N", 0.5, 0.3333, 0.1242], ["N", 0.6667, 0.6667, 0.1242], ["N", 0.8333, 1.0, 0.1242], ["N", 0.6667, 0.1667, 0.1242], ["N", 0.8333, 0.5, 0.1242], ["N", 0.0, 0.8333, 0.1242], ["N", 1.0, 0.3333, 0.1242], ["Ga", 0.1667, 0.6667, 0.1659], ["Ga", 0.3333, 1.0, 0.1659], ["Ga", 0.1667, 0.1667, 0.1659], ["Ga", 0.3333, 0.5, 0.1659], ["Ga", 0.5, 0.8333, 0.1659], ["Ga", 0.5, 0.3333, 0.1659], ["Ga", 0.6667, 0.6667, 0.1659], ["Ga", 0.8333, 1.0, 0.1659], ["Ga", 0.6667, 0.1667, 0.1659], ["Ga", 0.8333, 0.5, 0.1659], ["Ga", 0.0, 0.8333, 0.1659], ["Ga", 1.0, 0.3333, 0.1659], ["N", 0.0, 0.5, 0.1795], ["N", 0.1667, 0.8333, 0.1795], ["N", 0.0, 0.0, 0.1795], ["N", 0.1667, 0.3333, 0.1795], ["N", 0.3333, 0.6667, 0.1795], ["N", 0.3333, 0.1667, 0.1795], ["N", 0.5, 0.5, 0.1795], ["N", 0.6667, 0.8333, 0.1795], ["N", 0.5, 0.0, 0.1795], ["N", 0.6667, 0.3333, 0.1795], ["N", 0.8333, 0.6667, 0.1795], ["N", 0.8333, 0.1667, 0.1795], ["Ga", 0.0, 0.5, 0.2212], ["Ga", 0.1667, 0.8333, 0.2212], ["Ga", 0.0, 0.0, 0.2212], ["Ga", 0.1667, 0.3333, 0.2212], ["Ga", 0.3333, 0.6667, 0.2212], ["Ga", 0.3333, 0.1667, 0.2212], ["Ga", 0.5, 0.5, 0.2212], ["Ga", 0.6667, 0.8333, 0.2212], ["Ga", 0.5, 0.0, 0.2212], ["Ga", 0.6667, 0.3333, 0.2212], ["Ga", 0.8333, 0.6667, 0.2212], ["Ga", 0.8333, 0.1667, 0.2212], ["N", 0.1667, 0.6667, 0.2348], ["N", 0.3333, 1.0, 0.2348], ["N", 0.1667, 0.1667, 0.2348], ["N", 0.3333, 0.5, 0.2348], ["N", 0.5, 0.8333, 0.2348], ["N", 0.5, 0.3333, 0.2348], ["N", 0.6667, 0.6667, 0.2348], ["N", 0.8333, 1.0, 0.2348], ["N", 0.6667, 0.1667, 0.2348], ["N", 0.8333, 0.5, 0.2348], ["N", 0.0, 0.8333, 0.2348], ["N", 1.0, 0.3333, 0.2348], ["H", 0.3333, 1.0, 0.2565], ["H", 0.1667, 0.1667, 0.2565], ["H", 0.3333, 0.5, 0.2565], ["H", 0.5, 0.8333, 0.2565], ["H", 0.6667, 0.6667, 0.2565], ["H", 0.6667, 0.1667, 0.2565], ["H", 0.8333, 0.5, 0.2565], ["H", 0.0, 0.8333, 0.2565], ["H", 1.0, 0.3333, 0.2565], ["O", 0.6664, 0.1615, 0.7399], ["Sc", 0.6657, 0.6714, 0.9334], ["Sc", 0.4613, 0.7785, 0.9376], ["O", 0.6217, 0.4669, 0.6903], ["Sc", 0.2052, 0.2207, 0.9368], ["O", 0.496, 0.6437, 0.9112], ["O", 0.5396, 0.5091, 0.9618], ["Sc", 0.7113, 0.548, 0.8202], ["O", 0.8343, 0.1691, 0.637], ["O", 0.3246, 0.6581, 0.6373], ["O", 0.8834, 0.5978, 0.7887], ["O", 0.1608, 0.0146, 0.6808], ["Nb", 0.9609, 0.4761, 0.7889], ["O", 0.1743, 0.3368, 0.9652], ["Sc", 0.2407, 0.5983, 0.8252], ["O", 0.6725, 0.3401, 0.6353], ["O", 0.8496, 0.0372, 0.7391], ["Sc", 0.3706, 0.9887, 0.8479], ["O", 0.8047, 0.3098, 0.7908], ["O", 0.3275, 0.1668, 0.6375], ["O", 0.3961, 0.3372, 0.9095], ["O", 0.0275, 0.0351, 0.9588], ["Sc", 0.5169, 0.3421, 0.6587], ["Sc", 0.5375, 0.3453, 0.943], ["O", 0.3434, 0.9239, 0.8918], ["O", 0.6437, 0.6705, 0.7338], ["Sc", 0.1519, 0.6633, 0.6579], ["Sc", 0.6616, 0.6656, 0.6929], ["O", 0.0083, 0.1443, 0.6847], ["O", 0.1485, 0.5572, 0.6935], ["O", 0.7097, 0.3643, 0.962], ["Sc", 0.0137, 0.8808, 0.9347], ["O", 0.8878, 0.7061, 0.8423], ["O", 0.1017, 0.7189, 0.7309], ["O", 0.6662, 0.6504, 0.7896], ["O", 0.0233, 0.4603, 0.748], ["Sc", 0.2919, 0.75, 0.7209], ["O", 0.6586, 0.9748, 0.6898], ["O", 0.1757, 0.8722, 0.9559], ["O", 0.3135, 0.321, 0.685], ["O", 0.0048, 0.4952, 0.6349], ["Nb", 0.3457, 0.47, 0.8848], ["O", 0.5188, 0.4912, 0.8661], ["O", 0.8108, 0.5165, 0.7325], ["O", 0.0928, 0.919, 0.7917], ["O", 0.6933, 0.5003, 0.9144], ["O", 0.1601, 0.8366, 0.6375], ["Sc", 0.3377, 0.2701, 0.7341], ["Nb", 0.1896, 0.4253, 0.7558], ["O", 0.1783, 0.3231, 0.6371], ["Sc", 0.3413, 0.5035, 0.6613], ["O", 0.4721, 0.9641, 0.9564], ["O", 0.3653, 0.4271, 0.7622], ["Sc", 0.8696, 0.53, 0.9399], ["Sc", 0.4987, 0.8372, 0.6601], ["O", 0.8429, 0.7886, 0.9084], ["O", 0.1701, 0.05, 0.9105], ["O", 0.3484, 0.6399, 0.9662], ["Sc", 0.8415, 0.6428, 0.882], ["Sc", 0.3959, 0.8569, 0.7841], ["O", 0.9816, 0.6537, 0.6805], ["Sc", 0.6421, 0.3157, 0.7152], ["Nb", 0.1621, 0.1735, 0.6631], ["O", 0.4754, 0.9847, 0.6368], ["Sc", 0.7942, 0.6658, 0.7571], ["O", 0.3523, 0.1814, 0.9595], ["Sc", 0.0728, 0.7787, 0.8219], ["Nb", 0.9707, 0.538, 0.7122], ["O", 0.649, 0.8156, 0.9582], ["Sc", 0.0098, 0.0252, 0.7218], ["Sc", 0.8261, 0.0039, 0.6611], ["O", 0.133, 0.431, 0.7935], ["O", 0.2405, 0.313, 0.861], ["Sc", 0.2032, 0.7174, 0.8857], ["O", 0.479, 0.4862, 0.6369], ["O", 0.4085, 0.6924, 0.7996], ["O", 0.2531, 0.7785, 0.8412], ["O", 0.0016, 0.0136, 0.6366], ["O", 0.181, 0.7493, 0.7857], ["O", 0.4856, 0.6678, 0.6825], ["Sc", 0.3547, 0.0163, 0.9303], ["O", 0.0106, 0.4975, 0.9607], ["O", 0.5467, 0.8585, 0.7527], ["Sc", 0.5866, 0.2221, 0.7839], ["O", 0.6657, 0.8625, 0.6366], ["O", 0.2023, 0.0648, 0.7396], ["O", 0.3394, 0.9184, 0.7469], ["O", 0.9991, 0.6433, 0.903], ["O", 0.4701, 0.0331, 0.8069], ["O", 0.5927, 0.3638, 0.806], ["Sc", 0.9794, 0.8216, 0.6602], ["Sc", 0.182, 0.5027, 0.9435], ["O", 0.5102, 0.2784, 0.7473], ["O", 0.1925, 0.3807, 0.9125], ["O", 0.4233, 0.1912, 0.8592], ["O", 0.5358, 0.2116, 0.9113], ["O", 0.8608, 0.6868, 0.9598], ["O", 0.8488, 0.8574, 0.6861], ["O", 0.0308, 0.5435, 0.8255], ["O", 0.8367, 0.3568, 0.6944], ["O", 0.1347, 0.2608, 0.7355], ["O", 0.4937, 0.1845, 0.6852], ["Nb", 0.5557, 0.3449, 0.8811], ["O", 0.281, 0.5822, 0.8662], ["Sc", 0.8357, 0.3367, 0.6528], ["Sc", 0.3463, 0.0147, 0.6639], ["Sc", 0.22, 0.1287, 0.8701], ["O", 0.2689, 0.6764, 0.9194], ["O", 0.7236, 0.4386, 0.8614], ["O", 0.317, 0.6077, 0.7421], ["Sc", 0.5084, 0.6463, 0.7674], ["Nb", 0.1459, 0.8822, 0.7576], ["O", 0.1808, 0.9666, 0.8464], ["Nb", 0.6779, 0.0073, 0.7302], ["O", 0.9605, 0.8409, 0.7414], ["O", 0.8332, 0.6955, 0.6356], ["O", 0.3323, 0.8369, 0.682]]}, "structure_after_r2scan": {"lattice_angstrom": [[9.567, 5.524, 0.0], [-9.567, 5.524, 0.0], [0.0, 0.0, 46.965]], "sites_fractional": [["Ga", 0.9975, 0.4989, 0.5959], ["Ga", 0.1628, 0.8341, 0.5978], ["Ga", 0.9963, 0.9982, 0.5968], ["Ga", 0.1628, 0.3304, 0.5975], ["Ga", 0.3293, 0.6644, 0.5971], ["Ga", 0.3289, 0.1648, 0.5975], ["Ga", 0.4957, 0.499, 0.5979], ["Ga", 0.6631, 0.8318, 0.5979], ["Ga", 0.4955, 0.9982, 0.5983], ["Ga", 0.6637, 0.3327, 0.5961], ["Ga", 0.8282, 0.6659, 0.5982], ["Ga", 0.8297, 0.1627, 0.5974], ["N", 0.1646, 0.6677, 0.584], ["N", 0.3299, 0.9995, 0.584], ["N", 0.1636, 0.1651, 0.5837], ["N", 0.3286, 0.4979, 0.5839], ["N", 0.4959, 0.8314, 0.5841], ["N", 0.4958, 0.3321, 0.584], ["N", 0.6608, 0.6648, 0.584], ["N", 0.83, 0.9977, 0.5837], ["N", 0.6632, 0.1639, 0.584], ["N", 0.8308, 0.5003, 0.5835], ["N", 0.9972, 0.8327, 0.5836], ["N", 0.997, 0.3303, 0.5837], ["Ga", 0.1668, 0.6674, 0.5422], ["Ga", 0.333, 0.9999, 0.5425], ["Ga", 0.1664, 0.1665, 0.5422], ["Ga", 0.3329, 0.4998, 0.5423], ["Ga", 0.4997, 0.8333, 0.5425], ["Ga", 0.4993, 0.3333, 0.5423], ["Ga", 0.666, 0.6666, 0.5425], ["Ga", 0.8329, 0.9996, 0.5422], ["Ga", 0.6661, 0.1659, 0.5424], ["Ga", 0.8331, 0.5007, 0.5421], ["Ga", 0.9997, 0.8332, 0.5423], ["Ga", 0.9998, 0.3326, 0.5422], ["N", 0.0, 0.5, 0.5285], ["N", 0.1667, 0.8333, 0.5285], ["N", 0.0, 0.0, 0.5285], ["N", 0.1667, 0.3333, 0.5285], ["N", 0.3333, 0.6667, 0.5285], ["N", 0.3333, 0.1667, 0.5285], ["N", 0.5, 0.5, 0.5285], ["N", 0.6667, 0.8333, 0.5285], ["N", 0.5, 0.0, 0.5285], ["N", 0.6667, 0.3333, 0.5285], ["N", 0.8333, 0.6667, 0.5285], ["N", 0.8333, 0.1667, 0.5285], ["Ga", 0.0, 0.5, 0.4868], ["Ga", 0.1667, 0.8333, 0.4868], ["Ga", 0.0, 0.0, 0.4868], ["Ga", 0.1667, 0.3333, 0.4868], ["Ga", 0.3333, 0.6667, 0.4868], ["Ga", 0.3333, 0.1667, 0.4868], ["Ga", 0.5, 0.5, 0.4868], ["Ga", 0.6667, 0.8333, 0.4868], ["Ga", 0.5, 0.0, 0.4868], ["Ga", 0.6667, 0.3333, 0.4868], ["Ga", 0.8333, 0.6667, 0.4868], ["Ga", 0.8333, 0.1667, 0.4868], ["N", 0.1667, 0.6667, 0.4732], ["N", 0.3333, 1.0, 0.4732], ["N", 0.1667, 0.1667, 0.4732], ["N", 0.3333, 0.5, 0.4732], ["N", 0.5, 0.8333, 0.4732], ["N", 0.5, 0.3333, 0.4732], ["N", 0.6667, 0.6667, 0.4732], ["N", 0.8333, 1.0, 0.4732], ["N", 0.6667, 0.1667, 0.4732], ["N", 0.8333, 0.5, 0.4732], ["N", 0.0, 0.8333, 0.4732], ["N", 1.0, 0.3333, 0.4732], ["Ga", 0.1667, 0.6667, 0.4315], ["Ga", 0.3333, 1.0, 0.4315], ["Ga", 0.1667, 0.1667, 0.4315], ["Ga", 0.3333, 0.5, 0.4315], ["Ga", 0.5, 0.8333, 0.4315], ["Ga", 0.5, 0.3333, 0.4315], ["Ga", 0.6667, 0.6667, 0.4315], ["Ga", 0.8333, 1.0, 0.4315], ["Ga", 0.6667, 0.1667, 0.4315], ["Ga", 0.8333, 0.5, 0.4315], ["Ga", 0.0, 0.8333, 0.4315], ["Ga", 1.0, 0.3333, 0.4315], ["N", 0.0, 0.5, 0.4179], ["N", 0.1667, 0.8333, 0.4179], ["N", 0.0, 0.0, 0.4179], ["N", 0.1667, 0.3333, 0.4179], ["N", 0.3333, 0.6667, 0.4179], ["N", 0.3333, 0.1667, 0.4179], ["N", 0.5, 0.5, 0.4179], ["N", 0.6667, 0.8333, 0.4179], ["N", 0.5, 0.0, 0.4179], ["N", 0.6667, 0.3333, 0.4179], ["N", 0.8333, 0.6667, 0.4179], ["N", 0.8333, 0.1667, 0.4179], ["Ga", 0.0, 0.5, 0.3762], ["Ga", 0.1667, 0.8333, 0.3762], ["Ga", 0.0, 0.0, 0.3762], ["Ga", 0.1667, 0.3333, 0.3762], ["Ga", 0.3333, 0.6667, 0.3762], ["Ga", 0.3333, 0.1667, 0.3762], ["Ga", 0.5, 0.5, 0.3762], ["Ga", 0.6667, 0.8333, 0.3762], ["Ga", 0.5, 0.0, 0.3762], ["Ga", 0.6667, 0.3333, 0.3762], ["Ga", 0.8333, 0.6667, 0.3762], ["Ga", 0.8333, 0.1667, 0.3762], ["N", 0.1667, 0.6667, 0.3626], ["N", 0.3333, 1.0, 0.3626], ["N", 0.1667, 0.1667, 0.3626], ["N", 0.3333, 0.5, 0.3626], ["N", 0.5, 0.8333, 0.3626], ["N", 0.5, 0.3333, 0.3626], ["N", 0.6667, 0.6667, 0.3626], ["N", 0.8333, 1.0, 0.3626], ["N", 0.6667, 0.1667, 0.3626], ["N", 0.8333, 0.5, 0.3626], ["N", 0.0, 0.8333, 0.3626], ["N", 1.0, 0.3333, 0.3626], ["H", 0.3333, 1.0, 0.3409], ["H", 0.1667, 0.1667, 0.3409], ["H", 0.3333, 0.5, 0.3409], ["H", 0.5, 0.8333, 0.3409], ["H", 0.6667, 0.6667, 0.3409], ["H", 0.6667, 0.1667, 0.3409], ["H", 0.8333, 0.5, 0.3409], ["H", 0.0, 0.8333, 0.3409], ["H", 1.0, 0.3333, 0.3409], ["Ga", 0.004, 0.5029, 0.0004], ["Ga", 0.1701, 0.8392, 0.9954], ["Ga", 0.0072, 0.0065, 0.9978], ["Ga", 0.1728, 0.3339, 0.0033], ["Ga", 0.3371, 0.6653, 0.0036], ["Ga", 0.3371, 0.1676, 0.9998], ["Ga", 0.505, 0.5038, 0.0002], ["Ga", 0.665, 0.8305, 0.9972], ["Ga", 0.4958, 0.9928, 0.9959], ["Ga", 0.6755, 0.3389, 0.0006], ["Ga", 0.8385, 0.6719, 0.9997], ["Ga", 0.8354, 0.1674, 0.0062], ["N", 0.1694, 0.6724, 0.0129], ["N", 0.3366, 0.0001, 0.0122], ["N", 0.171, 0.1656, 0.0145], ["N", 0.3391, 0.499, 0.0161], ["N", 0.505, 0.837, 0.0135], ["N", 0.5049, 0.334, 0.0135], ["N", 0.6724, 0.6714, 0.0136], ["N", 0.8351, 0.999, 0.012], ["N", 0.6647, 0.1632, 0.0121], ["N", 0.8399, 0.5056, 0.0142], ["N", 0.0057, 0.8392, 0.0124], ["N", 0.002, 0.3349, 0.0146], ["Ga", 0.1668, 0.6689, 0.0547], ["Ga", 0.3333, 0.9992, 0.054], ["Ga", 0.1673, 0.1654, 0.0554], ["Ga", 0.335, 0.5, 0.0564], ["Ga", 0.5018, 0.8352, 0.0548], ["Ga", 0.4999, 0.3334, 0.0549], ["Ga", 0.6676, 0.6674, 0.0548], ["Ga", 0.8335, 0.9972, 0.055], ["Ga", 0.6636, 0.1654, 0.0551], ["Ga", 0.8343, 0.5016, 0.0554], ["Ga", 0.0017, 0.8343, 0.0541], ["Ga", 0.0013, 0.3352, 0.0564], ["N", 0.0, 0.5, 0.0689], ["N", 0.1667, 0.8333, 0.0689], ["N", 0.0, 0.0, 0.0689], ["N", 0.1667, 0.3333, 0.0689], ["N", 0.3333, 0.6667, 0.0689], ["N", 0.3333, 0.1667, 0.0689], ["N", 0.5, 0.5, 0.0689], ["N", 0.6667, 0.8333, 0.0689], ["N", 0.5, 0.0, 0.0689], ["N", 0.6667, 0.3333, 0.0689], ["N", 0.8333, 0.6667, 0.0689], ["N", 0.8333, 0.1667, 0.0689], ["Ga", 0.0, 0.5, 0.1106], ["Ga", 0.1667, 0.8333, 0.1106], ["Ga", 0.0, 0.0, 0.1106], ["Ga", 0.1667, 0.3333, 0.1106], ["Ga", 0.3333, 0.6667, 0.1106], ["Ga", 0.3333, 0.1667, 0.1106], ["Ga", 0.5, 0.5, 0.1106], ["Ga", 0.6667, 0.8333, 0.1106], ["Ga", 0.5, 0.0, 0.1106], ["Ga", 0.6667, 0.3333, 0.1106], ["Ga", 0.8333, 0.6667, 0.1106], ["Ga", 0.8333, 0.1667, 0.1106], ["N", 0.1667, 0.6667, 0.1242], ["N", 0.3333, 1.0, 0.1242], ["N", 0.1667, 0.1667, 0.1242], ["N", 0.3333, 0.5, 0.1242], ["N", 0.5, 0.8333, 0.1242], ["N", 0.5, 0.3333, 0.1242], ["N", 0.6667, 0.6667, 0.1242], ["N", 0.8333, 1.0, 0.1242], ["N", 0.6667, 0.1667, 0.1242], ["N", 0.8333, 0.5, 0.1242], ["N", 0.0, 0.8333, 0.1242], ["N", 1.0, 0.3333, 0.1242], ["Ga", 0.1667, 0.6667, 0.1659], ["Ga", 0.3333, 1.0, 0.1659], ["Ga", 0.1667, 0.1667, 0.1659], ["Ga", 0.3333, 0.5, 0.1659], ["Ga", 0.5, 0.8333, 0.1659], ["Ga", 0.5, 0.3333, 0.1659], ["Ga", 0.6667, 0.6667, 0.1659], ["Ga", 0.8333, 1.0, 0.1659], ["Ga", 0.6667, 0.1667, 0.1659], ["Ga", 0.8333, 0.5, 0.1659], ["Ga", 0.0, 0.8333, 0.1659], ["Ga", 1.0, 0.3333, 0.1659], ["N", 0.0, 0.5, 0.1795], ["N", 0.1667, 0.8333, 0.1795], ["N", 0.0, 0.0, 0.1795], ["N", 0.1667, 0.3333, 0.1795], ["N", 0.3333, 0.6667, 0.1795], ["N", 0.3333, 0.1667, 0.1795], ["N", 0.5, 0.5, 0.1795], ["N", 0.6667, 0.8333, 0.1795], ["N", 0.5, 0.0, 0.1795], ["N", 0.6667, 0.3333, 0.1795], ["N", 0.8333, 0.6667, 0.1795], ["N", 0.8333, 0.1667, 0.1795], ["Ga", 0.0, 0.5, 0.2212], ["Ga", 0.1667, 0.8333, 0.2212], ["Ga", 0.0, 0.0, 0.2212], ["Ga", 0.1667, 0.3333, 0.2212], ["Ga", 0.3333, 0.6667, 0.2212], ["Ga", 0.3333, 0.1667, 0.2212], ["Ga", 0.5, 0.5, 0.2212], ["Ga", 0.6667, 0.8333, 0.2212], ["Ga", 0.5, 0.0, 0.2212], ["Ga", 0.6667, 0.3333, 0.2212], ["Ga", 0.8333, 0.6667, 0.2212], ["Ga", 0.8333, 0.1667, 0.2212], ["N", 0.1667, 0.6667, 0.2348], ["N", 0.3333, 1.0, 0.2348], ["N", 0.1667, 0.1667, 0.2348], ["N", 0.3333, 0.5, 0.2348], ["N", 0.5, 0.8333, 0.2348], ["N", 0.5, 0.3333, 0.2348], ["N", 0.6667, 0.6667, 0.2348], ["N", 0.8333, 1.0, 0.2348], ["N", 0.6667, 0.1667, 0.2348], ["N", 0.8333, 0.5, 0.2348], ["N", 0.0, 0.8333, 0.2348], ["N", 1.0, 0.3333, 0.2348], ["H", 0.3333, 1.0, 0.2565], ["H", 0.1667, 0.1667, 0.2565], ["H", 0.3333, 0.5, 0.2565], ["H", 0.5, 0.8333, 0.2565], ["H", 0.6667, 0.6667, 0.2565], ["H", 0.6667, 0.1667, 0.2565], ["H", 0.8333, 0.5, 0.2565], ["H", 0.0, 0.8333, 0.2565], ["H", 1.0, 0.3333, 0.2565], ["O", 0.6564, 0.1526, 0.7403], ["Sc", 0.6607, 0.6672, 0.9333], ["Sc", 0.4558, 0.7736, 0.9373], ["O", 0.6119, 0.4598, 0.6907], ["Sc", 0.2009, 0.2158, 0.9367], ["O", 0.4917, 0.6392, 0.9112], ["O", 0.5377, 0.5067, 0.9623], ["Sc", 0.6933, 0.5353, 0.8205], ["O", 0.8296, 0.1649, 0.6372], ["O", 0.3184, 0.6523, 0.6375], ["O", 0.866, 0.5819, 0.7892], ["O", 0.1533, 0.0081, 0.681], ["Nb", 0.9446, 0.4613, 0.7893], ["O", 0.1706, 0.3321, 0.9652], ["Sc", 0.2282, 0.5881, 0.8249], ["O", 0.666, 0.334, 0.6355], ["O", 0.8359, 0.0216, 0.7398], ["Sc", 0.3581, 0.9765, 0.8474], ["O", 0.7899, 0.2948, 0.7924], ["O", 0.3215, 0.1613, 0.6376], ["O", 0.3941, 0.336, 0.91], ["O", 0.0245, 0.0306, 0.9588], ["Sc", 0.5097, 0.3356, 0.6589], ["Sc", 0.533, 0.3424, 0.943], ["O", 0.3351, 0.9152, 0.8917], ["O", 0.6332, 0.6616, 0.7339], ["Sc", 0.1459, 0.6583, 0.6583], ["Sc", 0.6534, 0.6588, 0.6929], ["O", 0.0006, 0.1373, 0.6847], ["O", 0.1403, 0.5502, 0.6939], ["O", 0.7049, 0.3593, 0.9622], ["Sc", 0.0101, 0.8756, 0.9345], ["O", 0.8715, 0.6901, 0.8426], ["O", 0.0933, 0.7072, 0.7319], ["O", 0.65, 0.6353, 0.7897], ["O", 0.0086, 0.4469, 0.7485], ["Sc", 0.2855, 0.7427, 0.7212], ["O", 0.6519, 0.9682, 0.6898], ["O", 0.1717, 0.8693, 0.9562], ["O", 0.3049, 0.3137, 0.6852], ["O", 0.9993, 0.491, 0.6352], ["Nb", 0.3416, 0.4625, 0.8844], ["O", 0.516, 0.4827, 0.8657], ["O", 0.802, 0.5071, 0.7328], ["O", 0.0668, 0.8985, 0.7912], ["O", 0.6874, 0.4946, 0.915], ["O", 0.1538, 0.8311, 0.6377], ["Sc", 0.3248, 0.26, 0.7344], ["Nb", 0.1742, 0.4129, 0.7561], ["O", 0.1723, 0.3179, 0.6372], ["Sc", 0.3341, 0.4966, 0.6613], ["O", 0.4669, 0.9588, 0.9566], ["O", 0.3518, 0.4166, 0.7621], ["Sc", 0.8649, 0.5245, 0.94], ["Sc", 0.492, 0.8309, 0.6602], ["O", 0.8386, 0.7811, 0.9086], ["O", 0.1668, 0.0449, 0.9105], ["O", 0.3435, 0.6346, 0.9662], ["Sc", 0.8323, 0.6313, 0.8824], ["Sc", 0.3846, 0.847, 0.784], ["O", 0.9762, 0.6496, 0.6812], ["Sc", 0.6322, 0.3081, 0.7155], ["Nb", 0.1542, 0.1665, 0.6631], ["O", 0.469, 0.9786, 0.6369], ["Sc", 0.7819, 0.6544, 0.7574], ["O", 0.3481, 0.1795, 0.9598], ["Sc", 0.0575, 0.7661, 0.8219], ["Nb", 0.9627, 0.5298, 0.7123], ["O", 0.6445, 0.8117, 0.9583], ["Sc", 0.9959, 0.0114, 0.7216], ["Sc", 0.8193, 0.9983, 0.6611], ["O", 0.1191, 0.4175, 0.7938], ["O", 0.2377, 0.3067, 0.8608], ["Sc", 0.1955, 0.7079, 0.8857], ["O", 0.4739, 0.481, 0.6371], ["O", 0.3968, 0.6829, 0.7998], ["O", 0.2386, 0.7663, 0.8419], ["O", 0.9953, 0.0074, 0.6367], ["O", 0.1705, 0.7413, 0.7866], ["O", 0.4766, 0.6608, 0.6829], ["Sc", 0.3509, 0.0128, 0.9295], ["O", 0.007, 0.4938, 0.9611], ["O", 0.5311, 0.8475, 0.7518], ["Sc", 0.5722, 0.2111, 0.7843], ["O", 0.6596, 0.8553, 0.6367], ["O", 0.1876, 0.0543, 0.7406], ["O", 0.3268, 0.9096, 0.7473], ["O", 0.9921, 0.635, 0.9034], ["O", 0.4567, 0.0219, 0.8072], ["O", 0.5759, 0.3475, 0.8079], ["Sc", 0.9727, 0.8154, 0.6603], ["Sc", 0.1775, 0.497, 0.9433], ["O", 0.499, 0.2706, 0.7475], ["O", 0.1885, 0.3745, 0.9123], ["O", 0.4108, 0.1772, 0.8602], ["O", 0.5256, 0.2024, 0.9122], ["O", 0.8589, 0.6826, 0.9601], ["O", 0.8421, 0.8518, 0.6864], ["O", 0.0176, 0.5315, 0.8256], ["O", 0.8281, 0.3498, 0.6945], ["O", 0.1209, 0.25, 0.7357], ["O", 0.4845, 0.1776, 0.6856], ["Nb", 0.5471, 0.3332, 0.8812], ["O", 0.2741, 0.5734, 0.8662], ["Sc", 0.8297, 0.3321, 0.6529], ["Sc", 0.3386, 0.0078, 0.664], ["Sc", 0.2082, 0.1175, 0.8693], ["O", 0.2637, 0.6702, 0.9196], ["O", 0.7171, 0.4216, 0.8632], ["O", 0.3013, 0.5977, 0.7432], ["Sc", 0.4945, 0.6346, 0.767], ["Nb", 0.1325, 0.8701, 0.7577], ["O", 0.1677, 0.956, 0.8457], ["Nb", 0.6672, 0.9983, 0.7303], ["O", 0.9484, 0.8262, 0.7403], ["O", 0.8268, 0.6878, 0.6359], ["O", 0.324, 0.8297, 0.6821]]}, "definitions": "The barrier for holes is the channel's valence edge less the insulator's, and that for electrons is the insulator's conduction edge less the channel's. By our own rule, the glass's valence edge passes over one filled level for every 20 anions, which in oxides usually puts it 0.2 to 0.7 eV under the highest, and with nitrogen can put it further. Its conduction edge passes over up to as many empty levels that are spread over fewer than ten atoms.", "run_times": ["r²SCAN and HSE06 on the channel's crystal (4 atoms): 11 s on 16 vCPUs (Intel Xeon).", "melt, quench and vibrations of the glass with PET-MAD, 6 runs (108 atoms): 2,754 to 2,903 s each on 4 vCPUs (AMD EPYC).", "r²SCAN relaxation of the glass in the DFT code, 6 runs (108 atoms): 147 to 1,071 s each on 16 vCPUs (AMD EPYC, Intel Xeon).", "levels of the glass in the DFT code, once with HSE06 and twice with dielectric-dependent PBE0, 6 runs (108 atoms): 247 to 573 s each on 16 vCPUs (AMD EPYC, Intel Xeon).", "melt and quench of the insulator on the channel with PET-MAD, 10 runs (285 atoms): 665 to 1,555 s each on 16 vCPUs (AMD EPYC, Intel Xeon).", "r²SCAN relaxation of the stack in the DFT code, 10 runs (375 atoms): 385 to 1,239 s each on 16 vCPUs (AMD EPYC, Intel Xeon)."]}